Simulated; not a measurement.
{"formula": "MnNpCl5", "space_group": "C2/c", "property": "orbital make-up of the electronic states", "method": {"name": "r²SCAN+U (U = 1.7 eV on Mn and 1 eV on Np), with Löwdin's projections of the states", "program": "dft", "known_error": "We haven't tested it with a U on an f shell, and without a U another choice of orbitals often changes a share by 10 to 60% of itself, and typically moves a centre by 0.1 eV, or by 0.3 for an early metal's d and 0.7 for a metal's p."}, "notes": ["The DFT code projects the states on free atoms' orbitals, made orthogonal by Löwdin's method, and our own script averages over energy, so counts and shares are approximate.", "A shell's centre is the mean energy of the middle 80% of its filled states, over all its element's atoms, and its marks are the means around their 10% and 90% points. Its count includes its share of the bonds, so a formally empty shell has one too.", "Energies are from the valence-band top, and states are counted down to −12 eV, or −17 for Np 6d and Cl 3p. A shell may have gaps between its marks, so its centre is a mean and needn't be a level. Weight in a distant band can pull a mark far out, and the centre too.", "The U lowers the filled states of the shell that it acts on and raises the empty ones, so these figures depend on its size.", "In reality the 5f states of Np are much changed by spin–orbit coupling and by correlation, which are left out, so their figures are only a rough guide.", "The shares of the highest filled and the lowest empty state are means over any states that are degenerate with them. Those within 0.3 eV can differ, since a flatter band nearby can outweigh that state.", "The rest of the states lies in shells that aren't named, such as most elements' outer s, or in no orbital, as between the atoms. Most metals' empty p shells aren't projected on, so their neighbours' counts and shares take in part of that weight.", "The d shell of Np is wide enough to take in part of the neighbours' states, so its weight in the filled states can be too high.", "The remaining notes are on the crystal's structure and ground state.", "The ground state's moments on neptunium are the spins alone, without the orbital moments that spin–orbit coupling brings. The real moments on neptunium, and their order, may be quite different, or they may vanish.", "In our tests on five chlorides and bromides, the gap in r²SCAN with a U was up to 1.5 eV too narrow.", "With spin–orbit coupling a gap in r²SCAN+U is usually too narrow, so it needn't be nearer the real one than the gap without.", "r²SCAN+U can choose the wrong magnetic order, or give one to a crystal that really has none."], "caution": "The crystal's structure or ground state is in some doubt; see the notes after the results.", "values": {"filled_shells": {"Mn 3d": {"electrons_per_atom": 5.2, "centre_eV": -3.85, "lower_mark_eV": -5.1, "upper_mark_eV": -1.9}, "Np 6d": {"electrons_per_atom": 1.6, "centre_eV": null, "lower_mark_eV": null, "upper_mark_eV": -2.7}, "Np 5f": {"electrons_per_atom": 4.2, "centre_eV": -0.39, "lower_mark_eV": -1.9, "upper_mark_eV": -0.1}, "Cl 3p": {"electrons_per_atom": 5.5, "centre_eV": -3.2, "lower_mark_eV": -4.7, "upper_mark_eV": -2.2}}, "shares_within_0.3_eV_of_the_valence_band_top_percent": {"Np 5f": 89, "Cl 3p": 9, "Mn 3d": 1, "the rest": 1}, "shares_within_0.3_eV_of_the_conduction_band_bottom_percent": {"Np 5f": 93, "Cl 3p": 2, "Mn 3d": 2, "Np 6d": 2, "the rest": 2}, "shares_of_the_highest_filled_state_percent": {"Np 5f": 85, "Cl 3p": 14, "the rest": 1}, "shares_of_the_lowest_empty_state_percent": {"Np 5f": 97, "Mn 3d": 1, "the rest": 1}}, "structure": {"cell": {"a": 10.858, "b": 9.605, "c": 10.312, "beta": 119.55}, "sites": [["Mn", "4e", 0, 0.1527, 0.25], ["Np", "4c", 0.25, 0.25, 0], ["Cl", "4e", 0, 0.6772, 0.25], ["Cl", "8f", 0.1201, 0.3042, 0.1665], ["Cl", "8f", 0.1605, 0.0235, 0.4638]], "relaxed_in": "r²SCAN+U (U = 1.7 eV on Mn and 1 eV on Np)", "starting_structure": "a calculated one from the Alexandria database"}, "ground_state": {"method": "r²SCAN+U", "program": "dft", "energy_above_hull_meV_per_atom": 112, "magnetic_order": "antiferromagnetic", "kind_of_order_is_decided_in_this_method": false}, "notes_on_the_results": {"notes": ["Part of Np 6d lies far down, among the s bands, which pull its lower mark down to −15.5 eV, and can pull its centre too, which comes out at −5.73 eV, so neither is given as a value.", "The remaining notes are on the crystal's structure and ground state.", "The magnetic order is undecided, since the lowest states are too close to rank with confidence.", "The electrons with a U may settle in several states, and this is the lowest that a search found in this cell."]}, "run_times": {"this_property": ["r²SCAN+U single point with density of states (28 atoms, 3×3×3 k-mesh, 6×6×6 k-mesh for the density of states, spin-polarised): 4.0 min on 16 vCPUs (Intel Xeon)."]}}